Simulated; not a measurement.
{"formula": "Ba2Mg5Zn5", "space_group": "Pmmm", "property": "optical response and colour of a metal", "method": {"name": "r²SCAN", "program": "dft", "known_error": "In our tests on 21 metals, its reflectance near 633 nm missed the measured one by 4 percentage points in the median, but by 19 to 28 in copper, TiN and AuAl₂, and in an earlier test by 38 in VN."}, "notes": ["The spectrum is that of independent particles, without local fields or spin–orbit coupling. The free electrons' damping isn't calculated, but taken as 0.1 eV. The transitions between bands are smeared by 0.1 eV, and their lifetimes, which would smooth peaks and dips, are left out.", "A reflectance is a flat surface's at normal incidence, and the colour is that of its mirror reflection in daylight. They and ε are means over polarisations. The film is free-standing and has that mean ε, and the sunlight is AM1.5G. The sphere is far smaller than the wavelength, and a value for a range is a mean over photon energy. The dip is the lowest clear local minimum from 390 to 750 nm, and its place is only rough.", "The lowest plasmon is taken as the first energy at which ε₁ rises through zero with an ε₂ under 2, or under 5 if that zero is sharp. The strongest peak of energy loss can lie far higher. Over 8 eV ε₁ often grazes zero, so the plasmon can be many eV wide, and another zero could have counted. Its energy hasn't been tested against measurement."], "values": {"unscreened_plasma_energy_of_free_electrons_eV": 4.49, "least_unscreened_plasma_energy_over_polarisations_eV": 3.68, "polarisation_of_plasmon_and_onset": "along a", "lowest_plasmon_eV": 10.09, "interband_onset_eV": null, "reflectance_percent": {"450 nm": 64, "550 nm": 64, "633 nm": 67, "650 nm": 68}, "permittivity_at_633_nm": {"ε1": -11, "ε2": 15}, "dip_in_reflectance": {"wavelength_nm": 460, "reflectance_percent": 64}, "interband_ε2": {"0.5 eV": 81, "0.75 eV": 48, "1 eV": 38, "1.25 eV": 33, "1.5 eV": 23, "2 eV": 15, "3 eV": 9.5, "5 eV": 2.4}, "plasmonic_quality_−ε1/ε2_at_633_nm": 0.7, "colour_CIELAB": {"L*": 84, "a*": 1, "b*": 0, "C*": 1}, "sunlight_absorbed_by_an_opaque_piece_percent": 29, "daylight_through_a_10_nm_film_percent": 27, "width_of_hyperbolic_range_eV": 0.0, "absorption_of_a_small_sphere_in_water_um2_per_um3": {"400 to 700 nm": 17, "700 to 1350 nm": 3.8}, "mean_interband_ε2_from_800_to_2500_nm": 41}, "structure": {"cell": {"a": 4.47, "b": 6.329, "c": 10.214}, "sites": [["Ba", "1a", 0, 0, 0], ["Ba", "1g", 0, 0.5, 0.5], ["Mg", "1d", 0.5, 0, 0.5], ["Mg", "4v", 0.5, 0.2557, 0.2403], ["Zn", "1f", 0.5, 0.5, 0], ["Zn", "2q", 0, 0, 0.3349], ["Zn", "2r", 0, 0.5, 0.1383]], "relaxed_in": "r²SCAN", "starting_structure": "a calculated one from the Alexandria database"}, "ground_state": {"method": "r²SCAN", "program": "dft", "energy_above_hull_meV_per_atom": 24, "magnetic_order": "none"}, "notes_on_the_results": {"notes": ["The free electrons' plasma energy is 4.49 eV (5.7 along a, 3.7 along b and 3.8 along c). The plasmon is given for light polarised along a, where the crystal conducts best. With the transitions between bands, the lowest plasmon lies at 10.09 eV, where that polarisation's ε₁ rises through zero and ε₂, with the free electrons' part, is 0.41.", "For light polarised along a, the ε₂ of the transitions between bands is already over 1 at 0.3 eV, the lowest energy that is looked at, so no onset is given. A clear window, in which it stays under 1 just above the plasmon, is looked for only where the plasmon lies under 5 eV.", "At 633 nm, depending on the polarisation, it reflects 71% along a, 62% along b and 67% along c, a contrast of 8 points by the unrounded values.", "The absorption of a small sphere of it in water has no strong, clear peak between 0.5 and 5 eV, but rises to 227 μm² per μm³ by 5 eV. The sphere's plasmon needs ε₁ near −3.5 and a small ε₂."]}, "run_times": {"this_property": ["r²SCAN single point with independent-particle optics (12 atoms, 210 k-points, 105-point k-mesh for the optics, 159 bands, k·p interpolation between the k-points): 2.2 min on 4 vCPUs (AMD EPYC)."]}}